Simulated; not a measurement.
{"material": "amorphous B₀.₈Si₀.₂O₁.₆ on Si₃Ge", "family": "amorphous insulators on silicon, germanium and other cubic channels", "design": {"channel": "Si3Ge", "host": "B", "guest": "Si", "share": 0.2, "nitrogen": 0}, "what": "one cell of amorphous B₀.₈Si₀.₂O₁.₆", "formula": "B40O80Si10", "method": "Quenched from the melt with the learned potential PET-MAD, which also gave the vibrations, and relaxed with its cell in r²SCAN (our DFT code). The gap with vibrations is from one snapshot, so its difference from the gap at rest is noisy. A gap is at Γ. It passes over one filled level for every 20 anions, and up to as many empty ones that are spread over fewer than ten atoms. The optical permittivity is from r²SCAN in VASP.", "check_against_measurements": {"summary": "This method failed its check, against internal photoemission from one group on 12 channels and photoemission from seven groups on silicon. Between channels, a change in the insulator's conduction edge over the channel's valence edge was 0.68 eV off (root mean square), where 0.5 was allowed and predicting no change gives 0.70. A change of insulator was 0.69 eV off for electrons, against 0.64, and 0.87 for holes, against 0.92. Without silica, both were about twice as far off as predicting no change. Against internal photoemission, the conduction edges of insulators other than silica lay 0.5 eV too low on silicon, on average, and 0.5 eV too high on germanium. Barriers for holes were 0.7 eV too high on average, and Al₂O₃'s and HfO₂'s on silicon 0.9 to 2.3 eV too high. Nine of the alloy channels weren't compared, SiGe among them. The channel's gap, which the barrier for electrons subtracts, is unchecked, as are the density, the permittivity and the bonds.", "properties": {}}, "caveats": ["By our own rule, a cell is partly crystallised if its cations' strongest Bragg peak is over half a perfect crystal's. Glassy ones have 0.15 to 0.4 of it, and some lie between.", "The hybrid's gaps of these glasses can miss those of real films by about 2 eV either way. Silica's is 9.9 eV against a measured 8.9 (Afanas'ev and Stesmans, 2000)."], "quench_ps": 14.4, "partly_crystallised": false, "density_g_cm3": 1.839, "optical_permittivity_zz": 2.075, "gap_ev": {"r2scan": 6.214, "hse06": 7.268, "dielectric_dependent_pbe0": 10.332, "dielectric_dependent_pbe0_with_vibrations": 9.672}, "cations": {"B": {"anions_around": 3.025, "median_bond_angstrom": 1.365}, "Si": {"anions_around": 4.0, "median_bond_angstrom": 1.617}}, "largest_force_left_ev_angstrom": 0.047, "structure_from_learned_potential": {"lattice_angstrom": [[12.239, 0.0, 0.0], [0.0, 12.239, 0.0], [0.0, 0.0, 12.239]], "sites_fractional": [["O", 0.6313, 0.6951, 0.3423], ["O", 0.2672, 0.4228, 0.3574], ["B", 0.4108, 0.6395, 0.7112], ["O", 0.5139, 0.3925, 0.0372], ["O", 0.7175, 0.4395, 0.9902], ["B", 0.4465, 0.9578, 0.2811], ["O", 0.0858, 0.9341, 0.6932], ["O", 0.6, 0.7826, 0.513], ["O", 0.0414, 0.2462, 0.4721], ["B", 0.8713, 0.941, 0.329], ["O", 0.3534, 0.435, 0.1832], ["B", 0.121, 0.2528, 0.5551], ["O", 0.9861, 0.3454, 0.2874], ["B", 0.3137, 0.6832, 0.5275], ["O", 0.9131, 0.0398, 0.2931], ["B", 0.7533, 0.6954, 0.721], ["O", 0.8844, 0.3543, 0.654], ["B", 0.0143, 0.8643, 0.641], ["B", 0.1547, 0.0205, 0.387], ["O", 0.2258, 0.0609, 0.4607], ["B", 0.6647, 0.5165, 0.5239], ["B", 0.4096, 0.3485, 0.7289], ["B", 0.0634, 0.966, 0.0206], ["B", 0.4995, 0.4046, 0.5565], ["O", 0.1526, 0.6641, 0.9716], ["O", 0.0824, 0.5085, 0.4336], ["B", 0.2909, 0.1972, 0.9741], ["O", 0.0205, 0.524, 0.992], ["O", 0.5339, 0.7431, 0.1797], ["Si", 0.2066, 0.5352, 0.3902], ["B", 0.6438, 0.7005, 0.4534], ["O", 0.447, 0.4231, 0.6528], ["O", 0.3682, 0.9037, 0.3391], ["O", 0.9349, 0.8526, 0.3489], ["O", 0.7608, 0.2276, 0.228], ["O", 0.5384, 0.888, 0.6589], ["O", 0.0314, 0.9791, 0.1277], ["O", 0.338, 0.4969, 0.9823], ["B", 0.9467, 0.6764, 0.6331], ["B", 0.9932, 0.5138, 0.4956], ["Si", 0.4633, 0.1505, 0.8236], ["Si", 0.5966, 0.4867, 0.9929], ["O", 0.6874, 0.1258, 0.3774], ["Si", 0.9485, 0.3074, 0.4064], ["O", 0.5106, 0.131, 0.0769], ["B", 0.2766, 0.1603, 0.467], ["B", 0.9897, 0.4241, 0.0322], ["O", 0.4427, 0.7229, 0.3487], ["O", 0.5572, 0.4913, 0.5127], ["O", 0.2694, 0.5861, 0.4946], ["O", 0.6888, 0.1962, 0.0493], ["O", 0.7613, 0.9266, 0.3399], ["O", 0.3429, 0.5999, 0.7892], ["O", 0.5727, 0.1752, 0.896], ["B", 0.7132, 0.1596, 0.1517], ["Si", 0.0198, 0.0734, 0.2186], ["O", 0.7331, 0.4376, 0.5651], ["O", 0.9579, 0.5799, 0.5745], ["O", 0.0429, 0.043, 0.9436], ["O", 0.5212, 0.7424, 0.9876], ["O", 0.5514, 0.9605, 0.3217], ["O", 0.3559, 0.1476, 0.8985], ["Si", 0.1916, 0.7739, 0.032], ["O", 0.8631, 0.6819, 0.7052], ["B", 0.5923, 0.598, 0.7961], ["B", 0.433, 0.2703, 0.4183], ["Si", 0.3827, 0.3991, 0.0597], ["O", 0.4168, 0.0035, 0.1851], ["B", 0.76, 0.2009, 0.3374], ["O", 0.7018, 0.6209, 0.7876], ["O", 0.9619, 0.2645, 0.8039], ["B", 0.1601, 0.7068, 0.257], ["O", 0.432, 0.3292, 0.3227], ["O", 0.4905, 0.3065, 0.5058], ["O", 0.454, 0.2472, 0.7333], ["O", 0.9293, 0.9341, 0.6124], ["O", 0.3324, 0.3824, 0.8014], ["O", 0.324, 0.285, 0.0344], ["O", 0.4449, 0.8542, 0.8251], ["O", 0.6893, 0.0529, 0.1786], ["Si", 0.4355, 0.8396, 0.9565], ["O", 0.2285, 0.2454, 0.5198], ["B", 0.6108, 0.8133, 0.6212], ["B", 0.0125, 0.3021, 0.1869], ["B", 0.0452, 0.8437, 0.3607], ["B", 0.5371, 0.7209, 0.2891], ["O", 0.1082, 0.9215, 0.4077], ["O", 0.8305, 0.2502, 0.4088], ["O", 0.3155, 0.8044, 0.9966], ["O", 0.3021, 0.7761, 0.4657], ["O", 0.0976, 0.2714, 0.6584], ["B", 0.3731, 0.8029, 0.3851], ["B", 0.8372, 0.4084, 0.5751], ["O", 0.1847, 0.761, 0.1636], ["B", 0.1185, 0.1209, 0.9141], ["O", 0.3785, 0.1728, 0.4227], ["O", 0.0235, 0.7548, 0.6208], ["B", 0.3505, 0.3955, 0.2864], ["O", 0.5923, 0.5879, 0.0792], ["O", 0.1256, 0.1665, 0.816], ["O", 0.5227, 0.6428, 0.7211], ["B", 0.5496, 0.6904, 0.0823], ["B", 0.0003, 0.0099, 0.6673], ["O", 0.4781, 0.0366, 0.7599], ["B", 0.8859, 0.3303, 0.7662], ["O", 0.1637, 0.5039, 0.8645], ["O", 0.985, 0.1139, 0.6832], ["Si", 0.2958, 0.4974, 0.8564], ["O", 0.1923, 0.1511, 0.9957], ["O", 0.3709, 0.6907, 0.6212], ["Si", 0.6695, 0.0151, 0.3051], ["O", 0.8076, 0.3816, 0.829], ["B", 0.4691, 0.0291, 0.09], ["O", 0.2069, 0.6081, 0.2802], ["O", 0.0888, 0.7454, 0.3327], ["O", 0.4762, 0.9549, 0.0075], ["B", 0.1123, 0.5641, 0.9443], ["O", 0.1133, 0.8712, 0.9912], ["O", 0.7044, 0.6175, 0.502], ["B", 0.5899, 0.167, 0.0048], ["B", 0.0434, 0.2025, 0.7406], ["O", 0.0512, 0.3742, 0.1112], ["O", 0.9149, 0.4253, 0.4782], ["O", 0.1276, 0.0797, 0.2954], ["B", 0.4886, 0.9263, 0.7507], ["O", 0.0026, 0.1932, 0.1664], ["O", 0.8943, 0.3764, 0.0045], ["O", 0.7009, 0.7837, 0.6799], ["O", 0.5556, 0.526, 0.8725], ["B", 0.8069, 0.3986, 0.939]]}, "structure_after_r2scan": {"lattice_angstrom": [[12.434, -0.368, 0.234], [-0.368, 12.183, -0.226], [0.234, -0.226, 11.899]], "sites_fractional": [["O", 0.6139, 0.677, 0.3379], ["O", 0.2656, 0.4465, 0.3738], ["B", 0.4306, 0.6419, 0.7119], ["O", 0.5096, 0.4006, 0.0443], ["O", 0.7142, 0.4574, 0.0108], ["B", 0.4367, 0.9601, 0.2871], ["O", 0.093, 0.9473, 0.7014], ["O", 0.6253, 0.7807, 0.5081], ["O", 0.055, 0.2613, 0.4769], ["B", 0.8498, 0.9232, 0.3029], ["O", 0.3437, 0.4476, 0.1885], ["B", 0.1183, 0.2543, 0.5711], ["O", 0.995, 0.3384, 0.2877], ["B", 0.319, 0.6997, 0.5521], ["O", 0.8944, 0.0249, 0.2727], ["B", 0.7653, 0.7099, 0.7258], ["O", 0.8738, 0.3538, 0.6636], ["B", 0.0317, 0.8735, 0.636], ["B", 0.1261, 0.9996, 0.3794], ["O", 0.1875, 0.0329, 0.4667], ["B", 0.6714, 0.5008, 0.5078], ["B", 0.4296, 0.3452, 0.7162], ["B", 0.0722, 0.9533, 0.0117], ["B", 0.5022, 0.3832, 0.5253], ["O", 0.1632, 0.6575, 0.947], ["O", 0.0811, 0.5218, 0.4424], ["B", 0.2957, 0.1948, 0.9718], ["O", 0.0309, 0.5135, 0.9803], ["O", 0.5136, 0.7516, 0.1929], ["Si", 0.2068, 0.5572, 0.4104], ["B", 0.6466, 0.6888, 0.4465], ["O", 0.4632, 0.4129, 0.6301], ["O", 0.3558, 0.9021, 0.3426], ["O", 0.9087, 0.835, 0.3165], ["O", 0.7646, 0.227, 0.2437], ["O", 0.5695, 0.9021, 0.65], ["O", 0.0361, 0.9667, 0.1217], ["O", 0.3434, 0.4979, 0.9809], ["B", 0.9543, 0.69, 0.6377], ["B", 0.9901, 0.5203, 0.5038], ["Si", 0.4779, 0.1593, 0.8223], ["Si", 0.5956, 0.4974, 0.0015], ["O", 0.6981, 0.1105, 0.3914], ["Si", 0.9592, 0.3059, 0.413], ["O", 0.503, 0.1476, 0.0854], ["B", 0.2484, 0.1302, 0.4754], ["B", 0.9893, 0.4212, 0.0316], ["O", 0.4405, 0.7352, 0.378], ["O", 0.5764, 0.4534, 0.4724], ["O", 0.2612, 0.6042, 0.5246], ["O", 0.6841, 0.2134, 0.0644], ["O", 0.7401, 0.9101, 0.316], ["O", 0.3583, 0.5969, 0.7871], ["O", 0.5776, 0.1958, 0.9036], ["B", 0.7073, 0.1675, 0.1626], ["Si", 0.0093, 0.0642, 0.2111], ["O", 0.7358, 0.4368, 0.5669], ["O", 0.9481, 0.5877, 0.5824], ["O", 0.0509, 0.0283, 0.9346], ["O", 0.5236, 0.7542, 0.9943], ["O", 0.5383, 0.9636, 0.33], ["O", 0.3644, 0.1536, 0.8912], ["Si", 0.2025, 0.7682, 0.0145], ["O", 0.8755, 0.7113, 0.7147], ["B", 0.6053, 0.5993, 0.7957], ["B", 0.3919, 0.2468, 0.4001], ["Si", 0.3795, 0.4046, 0.0626], ["O", 0.4131, 0.0103, 0.1928], ["B", 0.77, 0.1898, 0.3512], ["O", 0.7131, 0.6304, 0.7896], ["O", 0.9482, 0.2714, 0.8178], ["B", 0.1569, 0.7037, 0.2424], ["O", 0.3708, 0.3026, 0.3069], ["O", 0.4648, 0.2877, 0.4745], ["O", 0.4778, 0.2492, 0.7254], ["O", 0.9544, 0.9392, 0.5974], ["O", 0.353, 0.3782, 0.7926], ["O", 0.3197, 0.2874, 0.0359], ["O", 0.4756, 0.8571, 0.8198], ["O", 0.6727, 0.06, 0.1805], ["Si", 0.4478, 0.8478, 0.953], ["O", 0.2178, 0.213, 0.5478], ["B", 0.6348, 0.8207, 0.6167], ["B", 0.0138, 0.2935, 0.1811], ["B", 0.0169, 0.8207, 0.3176], ["B", 0.5239, 0.7222, 0.3018], ["O", 0.0894, 0.8922, 0.3692], ["O", 0.8466, 0.2347, 0.4216], ["O", 0.3236, 0.8098, 0.9765], ["O", 0.3018, 0.7939, 0.4968], ["O", 0.0875, 0.2915, 0.6726], ["B", 0.367, 0.8127, 0.4047], ["B", 0.8344, 0.4061, 0.5821], ["O", 0.2052, 0.7432, 0.1472], ["B", 0.1197, 0.1193, 0.917], ["O", 0.3427, 0.1441, 0.4137], ["O", 0.0389, 0.7626, 0.6162], ["B", 0.327, 0.3995, 0.2891], ["O", 0.5836, 0.6028, 0.0871], ["O", 0.1145, 0.1905, 0.8358], ["O", 0.5404, 0.6373, 0.7173], ["B", 0.5409, 0.7026, 0.0911], ["B", 0.0122, 0.0176, 0.669], ["O", 0.499, 0.0431, 0.7613], ["B", 0.8774, 0.3358, 0.7792], ["O", 0.1794, 0.4845, 0.8548], ["O", 0.99, 0.1195, 0.6919], ["Si", 0.3098, 0.49, 0.8504], ["O", 0.2012, 0.1358, 0.994], ["O", 0.397, 0.7028, 0.628], ["Si", 0.66, 0.0092, 0.3059], ["O", 0.8039, 0.3908, 0.8463], ["B", 0.4675, 0.0409, 0.0966], ["O", 0.2138, 0.6405, 0.3086], ["O", 0.052, 0.7245, 0.2723], ["O", 0.4825, 0.9668, 0.0095], ["B", 0.1247, 0.5514, 0.9292], ["O", 0.1241, 0.8614, 0.9822], ["O", 0.7033, 0.607, 0.4911], ["B", 0.5873, 0.1857, 0.0155], ["B", 0.0365, 0.2171, 0.7562], ["O", 0.0502, 0.3641, 0.0999], ["O", 0.9181, 0.4239, 0.4851], ["O", 0.1016, 0.0759, 0.3037], ["B", 0.5153, 0.9345, 0.7457], ["O", 0.0005, 0.1831, 0.1588], ["O", 0.8829, 0.392, 0.028], ["O", 0.7147, 0.7927, 0.6828], ["O", 0.5662, 0.5277, 0.8745], ["B", 0.8014, 0.4121, 0.9597]]}, "run_times": ["r²SCAN and HSE06 on the channel's crystal in our DFT code (8 atoms): 120 s on 16 vCPUs (Intel Xeon).", "melt, quench and vibrations of the glass with PET-MAD, 6 runs (130 atoms): 3,027 to 3,882 s each on 4 vCPUs (AMD EPYC).", "r²SCAN relaxation of the glass in our DFT code, 6 runs (130 atoms): 197 to 810 s each on 16 vCPUs (AMD EPYC, Intel Xeon).", "levels of the glass in our DFT code, once with HSE06 and twice with dielectric-dependent PBE0, 6 runs (130 atoms): 247 to 446 s each on 16 vCPUs (AMD EPYC).", "melt and quench of the insulator on the channel with PET-MAD, 10 runs (247 atoms): 653 to 1,836 s each on 16 vCPUs (AMD EPYC, Intel Xeon).", "r²SCAN relaxation of the stack in our DFT code, 10 runs (247 atoms): 145 to 438 s each on 16 vCPUs (AMD EPYC, Intel Xeon)."]}